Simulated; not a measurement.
{"formula": "BaSn2IF5", "space_group": "Pmma", "property": "Seebeck coefficient against doping and temperature", "of": {"carriers": "holes"}, "method": {"name": "Boltzmann equation at a constant relaxation time, on r²SCAN's bands with spin–orbit coupling", "program": "The DFT code and BoltzTraP2 26.3.1", "known_error": "In our only tests with gaps over 1 eV in r²SCAN, on three oxides and TiCoSb, whose gaps reach 2.2 eV, it fell short of all 14 measured coefficients, typically by a third. Our checks add no k-points between the lines that a note describes, so a value can occasionally be off by several times what they show, above all where many bands cross near an edge, as in a supercell."}, "notes": ["Each mass is that of one parabolic band with as many holes and the same conductivity or Seebeck coefficient.", "While one sign of carrier conducts, the coefficient depends on how the relaxation time changes with energy, and not on its length. The second set of values has scattering in proportion to the density of states, which in doped crystals missed measurements by more, nearly always falling short, and sometimes had the wrong sign.", "The highest power factor is sought among the dopings of 10¹⁷ to 10²¹ per cm³ that give the coefficient the carriers' own sign, and leave the Fermi level within 0.5 eV of the gap.", "Doping only moves the Fermi level in the static crystal's bands, which is crude at 10²¹ per cm³. Phonon drag and polarons are left out, and whether the crystal can be so doped or so heated isn't calculated.", "The remaining notes are on the crystal's structure and ground state.", "The gap of a halide in r²SCAN is typically 25 to 35% too narrow, by our tests.", "With spin–orbit coupling a gap in r²SCAN is usually too narrow, so it needn't be nearer the real one than the gap without."], "caution": "Some of these results are doubtful; see the notes after them.", "structure": {"cell": {"a": 9.259, "b": 4.251, "c": 9.384}, "sites": [["Ba", "2e", 0.25, 0, 0.0307], ["Sn", "4j", 0.0386, 0.5, 0.7084], ["I", "2e", 0.25, 0, 0.4233], ["F", "2f", 0.25, 0.5, 0.8372], ["F", "4i", 0.0597, 0, 0.8096], ["F", "4j", 0.0975, 0.5, 0.1159]], "relaxed_in": "r²SCAN", "starting_structure": "a calculated one from the Open Quantum Materials Database"}, "values": {"net_doping_per_cm3": [1e+18, 1e+19, 1e+20, 1e+21], "seebeck_coefficient_microvolt_per_K": {"300 K": [526, 328, 136, 20], "600 K": [593, 395, 200, 52], "900 K": [643, 445, 250, 92]}, "seebeck_coefficient_with_scattering_by_density_of_states_microvolt_per_K": {"300 K": [505, 308, 116, -26], "600 K": [562, 364, 165, -8], "900 K": [600, 401, 203, 23]}, "seebeck_coefficient_by_axis_microvolt_per_K": {"a": {"300 K": [523, 324, 130, -25], "600 K": [580, 381, 183, 12], "900 K": [622, 423, 227, 67]}, "b": {"300 K": [530, 332, 141, 40], "600 K": [605, 407, 214, 70], "900 K": [659, 461, 266, 104]}, "c": {"300 K": [440, 242, 58, 103], "600 K": [595, 401, 245, 149], "900 K": [727, 531, 349, 181]}}, "conductivity_over_relaxation_time_1e18_per_ohm_m_s": {"300 K": [0.03, 0.29, 2.7, 13], "600 K": [0.024, 0.24, 2.2, 12], "900 K": [0.018, 0.18, 1.7, 11]}, "conductivity_over_relaxation_time_by_axis_1e18_per_ohm_m_s": {"a": {"300 K": [0.044, 0.44, 4.0, 12], "600 K": [0.033, 0.33, 3.0, 11], "900 K": [0.024, 0.23, 2.2, 10]}, "b": {"300 K": [0.044, 0.44, 4.2, 27], "600 K": [0.038, 0.37, 3.6, 24], "900 K": [0.031, 0.31, 3.0, 21]}, "c": {"300 K": [0.00027, 0.0025, 0.012, 0.19], "600 K": [0.00014, 0.0014, 0.011, 0.17], "900 K": [0.00013, 0.0013, 0.013, 0.16]}}, "fermi_level_below_the_valence_band_top_eV": {"300 K": [-0.1, -0.04, 0.04, 0.24], "600 K": [-0.25, -0.13, 0.0, 0.22], "900 K": [-0.43, -0.25, -0.06, 0.19]}, "conductivity_mass_in_electron_masses": {"300 K": [0.95, 0.96, 1.0, 2.2], "600 K": [1.2, 1.2, 1.3, 2.4], "900 K": [1.5, 1.6, 1.6, 2.7]}, "seebeck_mass_in_electron_masses": {"300 K": [1.3, 1.3, 1.1, 0.68], "600 K": [1.1, 1.1, 1.0, 0.88], "900 K": [1.1, 1.1, 1.0, 1.1]}, "highest_power_factor_over_relaxation_time_1e10_W_per_m_K2_s": {"300 K": 5.3, "600 K": 8.9, "900 K": 12}, "doping_at_that_power_factor_per_cm3": {"300 K": 6e+19, "600 K": 1e+20, "900 K": 3e+20}, "seebeck_coefficient_at_that_power_factor_microvolt_per_K": {"300 K": 173, "600 K": 178, "900 K": 177}, "gap_of_these_bands_eV": 2.77}, "ground_state": {"method": "r²SCAN", "program": "dft", "energy_above_hull_meV_per_atom": 0, "magnetic_order": "none"}, "notes_on_the_results": {"notes": ["The bands have a gap of 2.77 eV, against a gap of 2.94 eV without spin–orbit coupling.", "Within 0.3 eV of their top, the valence bands have maxima at Γ (one valley).", "The sums count the calculated bands' states within 1.2 eV of the band edges, with BoltzTraP2's limit on the Fermi function's argument (fd._FD_XMAX) set to 60. For the second set, our script finds the mean squared velocity at each energy in bins of 0.005 meV, on up to eight randomly shifted k-meshes.", "BoltzTraP2 interpolated the bands from 342 k-points that symmetry leaves distinct, and misses further points near the edges by about 1 meV. The crystal's lattice planes lie up to 9.4 Å apart, so each k-point near a band edge was put on a line of 12 across the zone, at right angles to those planes. As a check, the sums were repeated with lines of half as many, and with a Fourier series that is smoother from one line to the next, each time with other random shifts. That changes the given tables of Seebeck coefficients and conductivities by 2% or less, with a coefficient's size taken as at least 86 μV/K and at most 500.", "The values without an axis are for grains of all orientations side by side. It can conduct under 5% as well along c as it does at best, so the coefficient there is of little use."]}, "run_times": {"this_property": ["r²SCAN+SOC single point with band energies, 3 runs (18 atoms, 24 k-points): from 29 s (bands at 28 k-points) to 78 s (bands at 73 k-points) on 16 vCPUs, summing to 2.4 min.", "r²SCAN+SOC single point with band energies (18 atoms, 24 k-points, bands at 193 k-points): 7.6 min on 16 vCPUs (Intel Xeon).", "BoltzTraP2, band interpolation and Boltzmann transport, 3 runs (18 atoms, 8 bands): from 9 s to 11 s (both of those: 342 irreducible k-points) on 4 vCPUs (Intel Xeon), summing to 31 s.", "BoltzTraP2, band interpolation and search for valleys (18 atoms, 8 bands, 155 irreducible k-points): 2 s on 4 vCPUs (AMD EPYC).", "Together these used 2.7 vCPU-hours."]}}